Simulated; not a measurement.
{"formula": "Hf2Ti4In2N", "space_group": "I4/mmm", "property": "Bader charges", "method": {"name": "r²SCAN, with Bader's analysis of the density", "program": "our DFT code", "known_error": "In our tests on over 100 crystals, our DFT code's and VASP's mean charges of an element differed by 0.01 e in the median, and by about 0.3 e at most, in perchlorates, where our DFT code's match a calculation with all the electrons."}, "notes": ["A Bader charge is not an oxidation state: in a salt it's usually smaller, and in an alloy it also counts how the atoms share the space.", "Our own script averages the atoms' charges, and gives any maximum of the density on a bond between two like atoms of a non-metal or metalloid to those atoms.", "Electrons between the atoms, as in an electride, count as an atom's unless the density has a maximum there.", "The values leave out spin–orbit coupling.", "The remaining notes are on the crystal's structure and ground state.", "r²SCAN can give a metal moments that are too large, or that the real one lacks, and can choose the wrong order."], "caution": "The crystal's structure or ground state is in some doubt; see the notes after the results.", "structure": {"cell": {"a": 6.226, "c": 8.099}, "sites": [["Hf", "4e", 0, 0, 0.2771], ["Ti", "8h", 0.2405, 0.2405, 0], ["In", "4d", 0, 0.5, 0.25], ["N", "2a", 0, 0, 0]], "relaxed_in": "r²SCAN", "starting_structure": "a calculated one from the Alexandria database"}, "values": {"mean_charges_e": {"Hf": 0.65, "Ti": 0.92, "In": -1.48, "N": -2.03}, "mean_basin_volumes_Å3": {"Hf": 18.6, "Ti": 13.1, "In": 27.4, "N": 12.3}}, "ground_state": {"method": "r²SCAN", "program": "our DFT code", "energy_above_hull_meV_per_atom": 54, "magnetic_order": "antiferromagnetic"}, "notes_on_the_results": {"notes": ["The remaining notes are on the crystal's structure and ground state.", "In its magnetic order, a distortion strains the crystal by up to 1.1% and shifts atoms by up to 0.03 Å, which is averaged out in the structure that is given."]}, "run_times": {"this_property": ["Our DFT code, r²SCAN single point with Bader charges (18 atoms, 300 k-points, spin-polarised): 2.3 min on 16 vCPUs (AMD EPYC)."]}}